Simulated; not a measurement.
{"material": "amorphous Hf₀.₅Nb₀.₅O₁.₃₇N₀.₅₉ on GaN", "family": "amorphous insulators on GaN and silicon carbide", "design": {"channel": "GaN", "host": "Nb", "guest": "Hf", "share": 0.5, "nitrogen": 0.3}, "what": "one periodic stack of amorphous Hf₀.₅Nb₀.₅O₁.₃₇N₀.₅₉ and GaN(0001), with two interfaces", "formula": "Ga120Hf18Nb18H18N144O54", "method": "Quenched from the melt with the learned potential PET-MAD, and partly relaxed in r²SCAN with the channel's inner planes held. The barriers use this stack's line-up, HSE06 edges for the channel, and dielectric-dependent PBE0 edges for the vibrating glass. The channel is two mirrored halves, whose backs are capped with hydrogen and face each other across a gap.", "check_against_measurements": {"summary": "Barriers for holes were compared with 18 photoemission values from three groups, mostly of simple oxides on GaN. A change of insulator within one group's values was 0.63 eV off, against 1.03 eV for predicting no change, but among the metal oxides alone it was hardly better than predicting no change. Barriers for electrons failed the same check (1.6 eV off, no better than no change), and oxynitrides, the interface's own dipole and the other properties are unchecked.", "properties": {"barrier for holes": {"bar": "missed, with an error in a change of 0.63 eV, where 0.5 was allowed and predicting no change gives 1.03", "least_change_taken_as_resolved": "0.65 eV"}}, "failed": {"barrier for electrons": "an error in a change of 1.63 eV, against a bar of 0.50 and 1.60 for predicting no change"}}, "known_limit": "Against 12 measured cases on GaN and SiC, ten of this method's conduction edges were within about 0.8 eV, as often high as low. MgO's was about 3 eV too low, and that of an oxide of Al and Ti 1.5 eV too high. So a change in the barrier for electrons between insulators was no better than predicting none.", "caveats": ["By our own rule, a cell is partly crystallised if its cations' strongest Bragg peak is over half a perfect crystal's. Glassy ones have 0.15 to 0.4 of it, and some lie between.", "The hybrid's gaps of these glasses can miss those of real films by about 2 eV either way. Silica's is 9.9 eV against a measured 8.9 (Afanas'ev and Stesmans, 2000), and MgO's barriers on GaN are 2.3 eV for holes and 0.1 for electrons, against a measured 1.2 and 2.8 (Supardan and colleagues, 2019)."], "against_photoemission": "This very pair wasn't compared. In the check's HfO₂ on GaN, the barrier for holes is 0.31 eV above the median of 2 series of measurements (whose values span 1.3 eV). Nitrogen moves the valence edge, and this design may miss by another amount.", "quench_ps": 13.8, "partly_crystallised": false, "strongest_bragg_peak_of_the_cations": 0.229, "barriers_ev": {"electrons": 0.726, "holes": -0.229}, "r2scan_gap_at_one_k_point_ev": 1.945, "largest_force_left_ev_angstrom": 0.07, "structure_from_learned_potential": {"lattice_angstrom": [[9.567, 5.524, 0.0], [-9.567, 5.524, 0.0], [0.0, 0.0, 44.459]], "sites_fractional": [["Ga", 0.9981, 0.5035, 0.6303], ["Ga", 0.1645, 0.8349, 0.6285], ["Ga", 0.0079, 0.0116, 0.6342], ["Ga", 0.1728, 0.3399, 0.6295], ["Ga", 0.3362, 0.6713, 0.6329], ["Ga", 0.3364, 0.1681, 0.6289], ["Ga", 0.5045, 0.5053, 0.6302], ["Ga", 0.6702, 0.8419, 0.6329], ["Ga", 0.4989, 0.0024, 0.63], ["Ga", 0.6672, 0.3372, 0.6329], ["Ga", 0.8348, 0.6718, 0.6304], ["Ga", 0.8315, 0.1738, 0.6284], ["N", 0.1675, 0.6687, 0.6168], ["N", 0.3318, 0.0003, 0.6152], ["N", 0.1715, 0.173, 0.6162], ["N", 0.3387, 0.5072, 0.6164], ["N", 0.501, 0.8356, 0.6169], ["N", 0.5024, 0.3359, 0.6166], ["N", 0.6704, 0.6758, 0.6171], ["N", 0.8385, 0.007, 0.6173], ["N", 0.6625, 0.1707, 0.616], ["N", 0.8319, 0.5022, 0.6166], ["N", 0.0006, 0.8421, 0.617], ["N", 0.0043, 0.3395, 0.6165], ["Ga", 0.1674, 0.6666, 0.5727], ["Ga", 0.3334, 0.0, 0.5718], ["Ga", 0.1665, 0.1667, 0.5725], ["Ga", 0.3344, 0.5015, 0.5726], ["Ga", 0.5002, 0.833, 0.5731], ["Ga", 0.5009, 0.3337, 0.5727], ["Ga", 0.6674, 0.6686, 0.573], ["Ga", 0.8342, 0.0001, 0.5733], ["Ga", 0.6655, 0.1674, 0.5723], ["Ga", 0.8327, 0.4997, 0.5727], ["Ga", 0.9998, 0.8352, 0.5729], ["Ga", 0.0009, 0.3344, 0.5724], ["N", 0.0, 0.5, 0.5583], ["N", 0.1667, 0.8333, 0.5583], ["N", 0.0, 0.0, 0.5583], ["N", 0.1667, 0.3333, 0.5583], ["N", 0.3333, 0.6667, 0.5583], ["N", 0.3333, 0.1667, 0.5583], ["N", 0.5, 0.5, 0.5583], ["N", 0.6667, 0.8333, 0.5583], ["N", 0.5, 0.0, 0.5583], ["N", 0.6667, 0.3333, 0.5583], ["N", 0.8333, 0.6667, 0.5583], ["N", 0.8333, 0.1667, 0.5583], ["Ga", 0.0, 0.5, 0.5143], ["Ga", 0.1667, 0.8333, 0.5143], ["Ga", 0.0, 0.0, 0.5143], ["Ga", 0.1667, 0.3333, 0.5143], ["Ga", 0.3333, 0.6667, 0.5143], ["Ga", 0.3333, 0.1667, 0.5143], ["Ga", 0.5, 0.5, 0.5143], ["Ga", 0.6667, 0.8333, 0.5143], ["Ga", 0.5, 0.0, 0.5143], ["Ga", 0.6667, 0.3333, 0.5143], ["Ga", 0.8333, 0.6667, 0.5143], ["Ga", 0.8333, 0.1667, 0.5143], ["N", 0.1667, 0.6667, 0.4999], ["N", 0.3333, 1.0, 0.4999], ["N", 0.1667, 0.1667, 0.4999], ["N", 0.3333, 0.5, 0.4999], ["N", 0.5, 0.8333, 0.4999], ["N", 0.5, 0.3333, 0.4999], ["N", 0.6667, 0.6667, 0.4999], ["N", 0.8333, 1.0, 0.4999], ["N", 0.6667, 0.1667, 0.4999], ["N", 0.8333, 0.5, 0.4999], ["N", 0.0, 0.8333, 0.4999], ["N", 1.0, 0.3333, 0.4999], ["Ga", 0.1667, 0.6667, 0.4558], ["Ga", 0.3333, 1.0, 0.4558], ["Ga", 0.1667, 0.1667, 0.4558], ["Ga", 0.3333, 0.5, 0.4558], ["Ga", 0.5, 0.8333, 0.4558], ["Ga", 0.5, 0.3333, 0.4558], ["Ga", 0.6667, 0.6667, 0.4558], ["Ga", 0.8333, 1.0, 0.4558], ["Ga", 0.6667, 0.1667, 0.4558], ["Ga", 0.8333, 0.5, 0.4558], ["Ga", 0.0, 0.8333, 0.4558], ["Ga", 1.0, 0.3333, 0.4558], ["N", 0.0, 0.5, 0.4414], ["N", 0.1667, 0.8333, 0.4414], ["N", 0.0, 0.0, 0.4414], ["N", 0.1667, 0.3333, 0.4414], ["N", 0.3333, 0.6667, 0.4414], ["N", 0.3333, 0.1667, 0.4414], ["N", 0.5, 0.5, 0.4414], ["N", 0.6667, 0.8333, 0.4414], ["N", 0.5, 0.0, 0.4414], ["N", 0.6667, 0.3333, 0.4414], ["N", 0.8333, 0.6667, 0.4414], ["N", 0.8333, 0.1667, 0.4414], ["Ga", 0.0, 0.5, 0.3974], ["Ga", 0.1667, 0.8333, 0.3974], ["Ga", 0.0, 0.0, 0.3974], ["Ga", 0.1667, 0.3333, 0.3974], ["Ga", 0.3333, 0.6667, 0.3974], ["Ga", 0.3333, 0.1667, 0.3974], ["Ga", 0.5, 0.5, 0.3974], ["Ga", 0.6667, 0.8333, 0.3974], ["Ga", 0.5, 0.0, 0.3974], ["Ga", 0.6667, 0.3333, 0.3974], ["Ga", 0.8333, 0.6667, 0.3974], ["Ga", 0.8333, 0.1667, 0.3974], ["N", 0.1667, 0.6667, 0.383], ["N", 0.3333, 1.0, 0.383], ["N", 0.1667, 0.1667, 0.383], ["N", 0.3333, 0.5, 0.383], ["N", 0.5, 0.8333, 0.383], ["N", 0.5, 0.3333, 0.383], ["N", 0.6667, 0.6667, 0.383], ["N", 0.8333, 1.0, 0.383], ["N", 0.6667, 0.1667, 0.383], ["N", 0.8333, 0.5, 0.383], ["N", 0.0, 0.8333, 0.383], ["N", 1.0, 0.3333, 0.383], ["H", 0.3333, 1.0, 0.3601], ["H", 0.1667, 0.1667, 0.3601], ["H", 0.3333, 0.5, 0.3601], ["H", 0.5, 0.8333, 0.3601], ["H", 0.6667, 0.6667, 0.3601], ["H", 0.6667, 0.1667, 0.3601], ["H", 0.8333, 0.5, 0.3601], ["H", 0.0, 0.8333, 0.3601], ["H", 1.0, 0.3333, 0.3601], ["Ga", 0.992, 0.4976, 0.9984], ["Ga", 0.1626, 0.8308, 0.9978], ["Ga", 0.0001, 0.0002, 0.0081], ["Ga", 0.1624, 0.335, 0.0007], ["Ga", 0.3303, 0.6696, 0.998], ["Ga", 0.3317, 0.1657, 0.0006], ["Ga", 0.4955, 0.5016, 0.0008], ["Ga", 0.6675, 0.83, 0.9996], ["Ga", 0.4987, 0.9981, 0.0071], ["Ga", 0.663, 0.3312, 0.9981], ["Ga", 0.8261, 0.6651, 0.0015], ["Ga", 0.8282, 0.1646, 0.9983], ["N", 0.1616, 0.6643, 0.0132], ["N", 0.3293, 0.996, 0.0142], ["N", 0.1671, 0.1679, 0.0152], ["N", 0.328, 0.5028, 0.0145], ["N", 0.5006, 0.832, 0.0148], ["N", 0.4975, 0.3331, 0.0134], ["N", 0.6623, 0.6658, 0.016], ["N", 0.8324, 0.0011, 0.0143], ["N", 0.6645, 0.1658, 0.0148], ["N", 0.8264, 0.4974, 0.0146], ["N", 0.0, 0.8329, 0.0151], ["N", 0.9916, 0.3309, 0.0139], ["Ga", 0.1659, 0.6656, 0.0574], ["Ga", 0.3312, 0.999, 0.059], ["Ga", 0.1684, 0.1688, 0.0595], ["Ga", 0.3329, 0.5011, 0.0582], ["Ga", 0.4997, 0.8311, 0.059], ["Ga", 0.501, 0.3341, 0.0579], ["Ga", 0.6662, 0.6663, 0.059], ["Ga", 0.8313, 0.0004, 0.059], ["Ga", 0.6682, 0.1685, 0.059], ["Ga", 0.8327, 0.4992, 0.0581], ["Ga", 0.0003, 0.8314, 0.0593], ["Ga", 0.9987, 0.3335, 0.0579], ["N", 0.0, 0.5, 0.0728], ["N", 0.1667, 0.8333, 0.0728], ["N", 0.0, 0.0, 0.0728], ["N", 0.1667, 0.3333, 0.0728], ["N", 0.3333, 0.6667, 0.0728], ["N", 0.3333, 0.1667, 0.0728], ["N", 0.5, 0.5, 0.0728], ["N", 0.6667, 0.8333, 0.0728], ["N", 0.5, 0.0, 0.0728], ["N", 0.6667, 0.3333, 0.0728], ["N", 0.8333, 0.6667, 0.0728], ["N", 0.8333, 0.1667, 0.0728], ["Ga", 0.0, 0.5, 0.1168], ["Ga", 0.1667, 0.8333, 0.1168], ["Ga", 0.0, 0.0, 0.1168], ["Ga", 0.1667, 0.3333, 0.1168], ["Ga", 0.3333, 0.6667, 0.1168], ["Ga", 0.3333, 0.1667, 0.1168], ["Ga", 0.5, 0.5, 0.1168], ["Ga", 0.6667, 0.8333, 0.1168], ["Ga", 0.5, 0.0, 0.1168], ["Ga", 0.6667, 0.3333, 0.1168], ["Ga", 0.8333, 0.6667, 0.1168], ["Ga", 0.8333, 0.1667, 0.1168], ["N", 0.1667, 0.6667, 0.1312], ["N", 0.3333, 1.0, 0.1312], ["N", 0.1667, 0.1667, 0.1312], ["N", 0.3333, 0.5, 0.1312], ["N", 0.5, 0.8333, 0.1312], ["N", 0.5, 0.3333, 0.1312], ["N", 0.6667, 0.6667, 0.1312], ["N", 0.8333, 1.0, 0.1312], ["N", 0.6667, 0.1667, 0.1312], ["N", 0.8333, 0.5, 0.1312], ["N", 0.0, 0.8333, 0.1312], ["N", 1.0, 0.3333, 0.1312], ["Ga", 0.1667, 0.6667, 0.1753], ["Ga", 0.3333, 1.0, 0.1753], ["Ga", 0.1667, 0.1667, 0.1753], ["Ga", 0.3333, 0.5, 0.1753], ["Ga", 0.5, 0.8333, 0.1753], ["Ga", 0.5, 0.3333, 0.1753], ["Ga", 0.6667, 0.6667, 0.1753], ["Ga", 0.8333, 1.0, 0.1753], ["Ga", 0.6667, 0.1667, 0.1753], ["Ga", 0.8333, 0.5, 0.1753], ["Ga", 0.0, 0.8333, 0.1753], ["Ga", 1.0, 0.3333, 0.1753], ["N", 0.0, 0.5, 0.1896], ["N", 0.1667, 0.8333, 0.1896], ["N", 0.0, 0.0, 0.1896], ["N", 0.1667, 0.3333, 0.1896], ["N", 0.3333, 0.6667, 0.1896], ["N", 0.3333, 0.1667, 0.1896], ["N", 0.5, 0.5, 0.1896], ["N", 0.6667, 0.8333, 0.1896], ["N", 0.5, 0.0, 0.1896], ["N", 0.6667, 0.3333, 0.1896], ["N", 0.8333, 0.6667, 0.1896], ["N", 0.8333, 0.1667, 0.1896], ["Ga", 0.0, 0.5, 0.2337], ["Ga", 0.1667, 0.8333, 0.2337], ["Ga", 0.0, 0.0, 0.2337], ["Ga", 0.1667, 0.3333, 0.2337], ["Ga", 0.3333, 0.6667, 0.2337], ["Ga", 0.3333, 0.1667, 0.2337], ["Ga", 0.5, 0.5, 0.2337], ["Ga", 0.6667, 0.8333, 0.2337], ["Ga", 0.5, 0.0, 0.2337], ["Ga", 0.6667, 0.3333, 0.2337], ["Ga", 0.8333, 0.6667, 0.2337], ["Ga", 0.8333, 0.1667, 0.2337], ["N", 0.1667, 0.6667, 0.2481], ["N", 0.3333, 1.0, 0.2481], ["N", 0.1667, 0.1667, 0.2481], ["N", 0.3333, 0.5, 0.2481], ["N", 0.5, 0.8333, 0.2481], ["N", 0.5, 0.3333, 0.2481], ["N", 0.6667, 0.6667, 0.2481], ["N", 0.8333, 1.0, 0.2481], ["N", 0.6667, 0.1667, 0.2481], ["N", 0.8333, 0.5, 0.2481], ["N", 0.0, 0.8333, 0.2481], ["N", 1.0, 0.3333, 0.2481], ["H", 0.3333, 1.0, 0.271], ["H", 0.1667, 0.1667, 0.271], ["H", 0.3333, 0.5, 0.271], ["H", 0.5, 0.8333, 0.271], ["H", 0.6667, 0.6667, 0.271], ["H", 0.6667, 0.1667, 0.271], ["H", 0.8333, 0.5, 0.271], ["H", 0.0, 0.8333, 0.271], ["H", 1.0, 0.3333, 0.271], ["Hf", 0.0591, 0.2462, 0.8311], ["O", 0.1553, 0.8334, 0.6717], ["O", 0.2795, 0.3237, 0.8239], ["O", 0.205, 0.3655, 0.6718], ["O", 0.4871, 0.4269, 0.7822], ["Hf", 0.4213, 0.252, 0.7571], ["Nb", 0.6363, 0.4731, 0.8879], ["O", 0.141, 0.3125, 0.9611], ["O", 0.2949, 0.5204, 0.9138], ["O", 0.7985, 0.4402, 0.8431], ["N", 0.4936, 0.0721, 0.8407], ["O", 0.9725, 0.5426, 0.7765], ["Nb", 0.2792, 0.7976, 0.9296], ["O", 0.8732, 0.9887, 0.7329], ["O", 0.9529, 0.1427, 0.7907], ["O", 0.5937, 0.8943, 0.8407], ["Nb", 0.6068, 0.4589, 0.7046], ["N", 0.2759, 0.7791, 0.7829], ["O", 0.829, 0.1831, 0.8353], ["O", 0.0004, 0.5088, 0.6727], ["O", 0.423, 0.5844, 0.8604], ["O", 0.847, 0.3002, 0.7544], ["O", 0.5435, 0.5042, 0.67], ["O", 0.3184, 0.134, 0.96], ["N", 0.2788, 0.0443, 0.8817], ["Hf", 0.2198, 0.2187, 0.6968], ["O", 0.8629, 0.6705, 0.6713], ["O", 0.1126, 0.6459, 0.9054], ["O", 0.4959, 0.3317, 0.9144], ["N", 0.7466, 0.6234, 0.8545], ["O", 0.6591, 0.3262, 0.7977], ["Hf", 0.1366, 0.3197, 0.9183], ["Nb", 0.3085, 0.7046, 0.748], ["Nb", 0.7811, 0.4252, 0.7658], ["O", 0.2884, 0.6376, 0.8284], ["Hf", 0.6343, 0.744, 0.8597], ["O", 0.4056, 0.6175, 0.7767], ["Nb", 0.8169, 0.3397, 0.932], ["N", 0.6757, 0.194, 0.8876], ["N", 0.5729, 0.6222, 0.8173], ["Hf", 0.7507, 0.0008, 0.8059], ["N", 0.611, 0.3078, 0.7361], ["Hf", 0.0429, 0.9961, 0.7459], ["N", 0.3515, 0.1136, 0.7936], ["N", 0.099, 0.0862, 0.8486], ["Hf", 0.4296, 0.9829, 0.7991], ["N", 0.1521, 0.8192, 0.9548], ["O", 0.2037, 0.1799, 0.9118], ["Hf", 0.2346, 0.5787, 0.8744], ["Hf", 0.3319, 0.1644, 0.8386], ["Hf", 0.7774, 0.2849, 0.7061], ["N", 0.808, 0.4961, 0.9059], ["Hf", 0.9592, 0.6687, 0.9352], ["O", 0.0189, 0.9207, 0.7861], ["Nb", 0.088, 0.0062, 0.886], ["O", 0.6091, 0.6212, 0.9015], ["O", 0.0556, 0.5366, 0.8516], ["N", 0.4626, 0.9852, 0.6722], ["O", 0.3294, 0.1454, 0.6713], ["N", 0.0264, 0.7407, 0.8278], ["Hf", 0.1091, 0.6191, 0.8089], ["O", 0.6577, 0.2892, 0.9577], ["Nb", 0.5471, 0.9015, 0.7002], ["Nb", 0.769, 0.9814, 0.9305], ["Nb", 0.0526, 0.3136, 0.7566], ["O", 0.4975, 0.7629, 0.7324], ["Nb", 0.3706, 0.1462, 0.9205], ["O", 0.7225, 0.8362, 0.779], ["O", 0.3716, 0.8993, 0.7255], ["O", 0.8333, 0.6881, 0.9613], ["O", 0.9773, 0.289, 0.7117], ["N", 0.6757, 0.8336, 0.9574], ["Nb", 0.985, 0.6739, 0.7008], ["O", 0.013, 0.8193, 0.7245], ["N", 0.3584, 0.7249, 0.9559], ["O", 0.8191, 0.8806, 0.8348], ["O", 0.6794, 0.0731, 0.7168], ["O", 0.612, 0.0293, 0.784], ["N", 0.946, 0.4858, 0.9566], ["O", 0.1179, 0.4098, 0.7993], ["O", 0.1483, 0.6677, 0.7176], ["Nb", 0.6408, 0.4812, 0.8205], ["N", 0.0355, 0.0636, 0.6761], ["Nb", 0.6902, 0.2375, 0.8476], ["O", 0.3245, 0.6588, 0.6745], ["Hf", 0.5249, 0.9703, 0.8788], ["O", 0.6771, 0.3468, 0.6752], ["N", 0.1466, 0.2171, 0.7422], ["Nb", 0.3082, 0.972, 0.694], ["O", 0.9404, 0.0113, 0.9147], ["O", 0.8426, 0.505, 0.7201], ["N", 0.6569, 0.6118, 0.7303], ["O", 0.263, 0.0759, 0.7261], ["N", 0.6762, 0.8859, 0.6748], ["Hf", 0.1555, 0.499, 0.6949], ["Hf", 0.4994, 0.6654, 0.934], ["O", 0.9874, 0.7971, 0.8944], ["Nb", 0.6025, 0.6519, 0.7675], ["N", 0.5242, 0.342, 0.8526], ["Hf", 0.9459, 0.6224, 0.8674], ["O", 0.9451, 0.2927, 0.9137], ["O", 0.7874, 0.1358, 0.9567], ["N", 0.7753, 0.61, 0.786], ["O", 0.4305, 0.9991, 0.9225], ["N", 0.191, 0.495, 0.7416], ["N", 0.636, 0.8822, 0.8994], ["O", 0.3517, 0.7878, 0.8857], ["Hf", 0.8643, 0.0596, 0.6934], ["O", 0.1319, 0.3595, 0.8693], ["Nb", 0.37, 0.525, 0.8166], ["Nb", 0.893, 0.7799, 0.8109], ["O", 0.8171, 0.1945, 0.6689], ["O", 0.4123, 0.3568, 0.7179], ["O", 0.4882, 0.5274, 0.9608]]}, "structure_after_r2scan": {"lattice_angstrom": [[9.567, 5.524, 0.0], [-9.567, 5.524, 0.0], [0.0, 0.0, 44.459]], "sites_fractional": [["Ga", 0.0004, 0.5017, 0.6302], ["Ga", 0.1662, 0.8326, 0.629], ["Ga", 0.0093, 0.0093, 0.6341], ["Ga", 0.1749, 0.3373, 0.6297], ["Ga", 0.338, 0.6689, 0.633], ["Ga", 0.338, 0.1653, 0.6297], ["Ga", 0.5057, 0.5024, 0.6306], ["Ga", 0.6717, 0.8393, 0.6327], ["Ga", 0.5006, 0.0004, 0.6304], ["Ga", 0.6692, 0.3351, 0.6328], ["Ga", 0.8365, 0.6695, 0.631], ["Ga", 0.833, 0.1709, 0.6286], ["N", 0.1698, 0.6674, 0.6168], ["N", 0.333, 0.9981, 0.6155], ["N", 0.1739, 0.171, 0.6163], ["N", 0.3404, 0.505, 0.6166], ["N", 0.5026, 0.834, 0.617], ["N", 0.5036, 0.3333, 0.6168], ["N", 0.6718, 0.6727, 0.6173], ["N", 0.8397, 0.0047, 0.6171], ["N", 0.6644, 0.1688, 0.616], ["N", 0.8339, 0.5007, 0.6166], ["N", 0.0022, 0.8392, 0.6172], ["N", 0.0061, 0.3372, 0.6166], ["Ga", 0.1677, 0.6667, 0.5728], ["Ga", 0.3335, 0.9999, 0.5721], ["Ga", 0.167, 0.1666, 0.5727], ["Ga", 0.3347, 0.5013, 0.5728], ["Ga", 0.5003, 0.833, 0.5732], ["Ga", 0.5008, 0.3333, 0.5729], ["Ga", 0.6676, 0.6682, 0.5732], ["Ga", 0.8344, 0.9999, 0.5733], ["Ga", 0.6656, 0.1672, 0.5725], ["Ga", 0.8328, 0.4997, 0.5728], ["Ga", 0.9999, 0.8348, 0.5731], ["Ga", 0.0012, 0.3341, 0.5726], ["N", 0.0, 0.5, 0.5583], ["N", 0.1667, 0.8333, 0.5583], ["N", 0.0, 0.0, 0.5583], ["N", 0.1667, 0.3333, 0.5583], ["N", 0.3333, 0.6667, 0.5583], ["N", 0.3333, 0.1667, 0.5583], ["N", 0.5, 0.5, 0.5583], ["N", 0.6667, 0.8333, 0.5583], ["N", 0.5, 0.0, 0.5583], ["N", 0.6667, 0.3333, 0.5583], ["N", 0.8333, 0.6667, 0.5583], ["N", 0.8333, 0.1667, 0.5583], ["Ga", 0.0, 0.5, 0.5143], ["Ga", 0.1667, 0.8333, 0.5143], ["Ga", 0.0, 0.0, 0.5143], ["Ga", 0.1667, 0.3333, 0.5143], ["Ga", 0.3333, 0.6667, 0.5143], ["Ga", 0.3333, 0.1667, 0.5143], ["Ga", 0.5, 0.5, 0.5143], ["Ga", 0.6667, 0.8333, 0.5143], ["Ga", 0.5, 0.0, 0.5143], ["Ga", 0.6667, 0.3333, 0.5143], ["Ga", 0.8333, 0.6667, 0.5143], ["Ga", 0.8333, 0.1667, 0.5143], ["N", 0.1667, 0.6667, 0.4999], ["N", 0.3333, 1.0, 0.4999], ["N", 0.1667, 0.1667, 0.4999], ["N", 0.3333, 0.5, 0.4999], ["N", 0.5, 0.8333, 0.4999], ["N", 0.5, 0.3333, 0.4999], ["N", 0.6667, 0.6667, 0.4999], ["N", 0.8333, 1.0, 0.4999], ["N", 0.6667, 0.1667, 0.4999], ["N", 0.8333, 0.5, 0.4999], ["N", 0.0, 0.8333, 0.4999], ["N", 1.0, 0.3333, 0.4999], ["Ga", 0.1667, 0.6667, 0.4558], ["Ga", 0.3333, 1.0, 0.4558], ["Ga", 0.1667, 0.1667, 0.4558], ["Ga", 0.3333, 0.5, 0.4558], ["Ga", 0.5, 0.8333, 0.4558], ["Ga", 0.5, 0.3333, 0.4558], ["Ga", 0.6667, 0.6667, 0.4558], ["Ga", 0.8333, 1.0, 0.4558], ["Ga", 0.6667, 0.1667, 0.4558], ["Ga", 0.8333, 0.5, 0.4558], ["Ga", 0.0, 0.8333, 0.4558], ["Ga", 1.0, 0.3333, 0.4558], ["N", 0.0, 0.5, 0.4414], ["N", 0.1667, 0.8333, 0.4414], ["N", 0.0, 0.0, 0.4414], ["N", 0.1667, 0.3333, 0.4414], ["N", 0.3333, 0.6667, 0.4414], ["N", 0.3333, 0.1667, 0.4414], ["N", 0.5, 0.5, 0.4414], ["N", 0.6667, 0.8333, 0.4414], ["N", 0.5, 0.0, 0.4414], ["N", 0.6667, 0.3333, 0.4414], ["N", 0.8333, 0.6667, 0.4414], ["N", 0.8333, 0.1667, 0.4414], ["Ga", 0.0, 0.5, 0.3974], ["Ga", 0.1667, 0.8333, 0.3974], ["Ga", 0.0, 0.0, 0.3974], ["Ga", 0.1667, 0.3333, 0.3974], ["Ga", 0.3333, 0.6667, 0.3974], ["Ga", 0.3333, 0.1667, 0.3974], ["Ga", 0.5, 0.5, 0.3974], ["Ga", 0.6667, 0.8333, 0.3974], ["Ga", 0.5, 0.0, 0.3974], ["Ga", 0.6667, 0.3333, 0.3974], ["Ga", 0.8333, 0.6667, 0.3974], ["Ga", 0.8333, 0.1667, 0.3974], ["N", 0.1667, 0.6667, 0.383], ["N", 0.3333, 1.0, 0.383], ["N", 0.1667, 0.1667, 0.383], ["N", 0.3333, 0.5, 0.383], ["N", 0.5, 0.8333, 0.383], ["N", 0.5, 0.3333, 0.383], ["N", 0.6667, 0.6667, 0.383], ["N", 0.8333, 1.0, 0.383], ["N", 0.6667, 0.1667, 0.383], ["N", 0.8333, 0.5, 0.383], ["N", 0.0, 0.8333, 0.383], ["N", 1.0, 0.3333, 0.383], ["H", 0.3333, 1.0, 0.3601], ["H", 0.1667, 0.1667, 0.3601], ["H", 0.3333, 0.5, 0.3601], ["H", 0.5, 0.8333, 0.3601], ["H", 0.6667, 0.6667, 0.3601], ["H", 0.6667, 0.1667, 0.3601], ["H", 0.8333, 0.5, 0.3601], ["H", 0.0, 0.8333, 0.3601], ["H", 1.0, 0.3333, 0.3601], ["Ga", 0.9911, 0.4956, 0.9978], ["Ga", 0.163, 0.8284, 0.9973], ["Ga", 0.0008, 0.9995, 0.0068], ["Ga", 0.1614, 0.3316, 0.0001], ["Ga", 0.3301, 0.6671, 0.9982], ["Ga", 0.3322, 0.1634, 0.0003], ["Ga", 0.4958, 0.4997, 0.0007], ["Ga", 0.6673, 0.829, 0.9979], ["Ga", 0.4994, 0.9972, 0.0061], ["Ga", 0.6628, 0.3295, 0.9979], ["Ga", 0.8263, 0.6639, 0.0013], ["Ga", 0.8277, 0.1631, 0.998], ["N", 0.1611, 0.6621, 0.0133], ["N", 0.3296, 0.9938, 0.0144], ["N", 0.1683, 0.1661, 0.0152], ["N", 0.3271, 0.4995, 0.0143], ["N", 0.5013, 0.8311, 0.0145], ["N", 0.4975, 0.3314, 0.0135], ["N", 0.6625, 0.6656, 0.0156], ["N", 0.8325, 0.9994, 0.0138], ["N", 0.6648, 0.1649, 0.015], ["N", 0.8261, 0.4961, 0.0145], ["N", 0.0004, 0.8322, 0.0148], ["N", 0.9919, 0.3296, 0.0137], ["Ga", 0.1656, 0.6654, 0.0572], ["Ga", 0.3314, 0.9986, 0.0587], ["Ga", 0.1683, 0.1684, 0.0592], ["Ga", 0.3324, 0.5005, 0.0579], ["Ga", 0.5001, 0.8313, 0.0586], ["Ga", 0.5008, 0.3338, 0.0577], ["Ga", 0.6661, 0.6666, 0.0586], ["Ga", 0.8314, 0.0001, 0.0585], ["Ga", 0.6679, 0.1682, 0.0588], ["Ga", 0.8326, 0.4989, 0.0579], ["Ga", 0.0004, 0.8316, 0.0589], ["Ga", 0.9986, 0.3335, 0.0575], ["N", 0.0, 0.5, 0.0728], ["N", 0.1667, 0.8333, 0.0728], ["N", 0.0, 0.0, 0.0728], ["N", 0.1667, 0.3333, 0.0728], ["N", 0.3333, 0.6667, 0.0728], ["N", 0.3333, 0.1667, 0.0728], ["N", 0.5, 0.5, 0.0728], ["N", 0.6667, 0.8333, 0.0728], ["N", 0.5, 0.0, 0.0728], ["N", 0.6667, 0.3333, 0.0728], ["N", 0.8333, 0.6667, 0.0728], ["N", 0.8333, 0.1667, 0.0728], ["Ga", 0.0, 0.5, 0.1168], ["Ga", 0.1667, 0.8333, 0.1168], ["Ga", 0.0, 0.0, 0.1168], ["Ga", 0.1667, 0.3333, 0.1168], ["Ga", 0.3333, 0.6667, 0.1168], ["Ga", 0.3333, 0.1667, 0.1168], ["Ga", 0.5, 0.5, 0.1168], ["Ga", 0.6667, 0.8333, 0.1168], ["Ga", 0.5, 0.0, 0.1168], ["Ga", 0.6667, 0.3333, 0.1168], ["Ga", 0.8333, 0.6667, 0.1168], ["Ga", 0.8333, 0.1667, 0.1168], ["N", 0.1667, 0.6667, 0.1312], ["N", 0.3333, 1.0, 0.1312], ["N", 0.1667, 0.1667, 0.1312], ["N", 0.3333, 0.5, 0.1312], ["N", 0.5, 0.8333, 0.1312], ["N", 0.5, 0.3333, 0.1312], ["N", 0.6667, 0.6667, 0.1312], ["N", 0.8333, 1.0, 0.1312], ["N", 0.6667, 0.1667, 0.1312], ["N", 0.8333, 0.5, 0.1312], ["N", 0.0, 0.8333, 0.1312], ["N", 1.0, 0.3333, 0.1312], ["Ga", 0.1667, 0.6667, 0.1753], ["Ga", 0.3333, 1.0, 0.1753], ["Ga", 0.1667, 0.1667, 0.1753], ["Ga", 0.3333, 0.5, 0.1753], ["Ga", 0.5, 0.8333, 0.1753], ["Ga", 0.5, 0.3333, 0.1753], ["Ga", 0.6667, 0.6667, 0.1753], ["Ga", 0.8333, 1.0, 0.1753], ["Ga", 0.6667, 0.1667, 0.1753], ["Ga", 0.8333, 0.5, 0.1753], ["Ga", 0.0, 0.8333, 0.1753], ["Ga", 1.0, 0.3333, 0.1753], ["N", 0.0, 0.5, 0.1896], ["N", 0.1667, 0.8333, 0.1896], ["N", 0.0, 0.0, 0.1896], ["N", 0.1667, 0.3333, 0.1896], ["N", 0.3333, 0.6667, 0.1896], ["N", 0.3333, 0.1667, 0.1896], ["N", 0.5, 0.5, 0.1896], ["N", 0.6667, 0.8333, 0.1896], ["N", 0.5, 0.0, 0.1896], ["N", 0.6667, 0.3333, 0.1896], ["N", 0.8333, 0.6667, 0.1896], ["N", 0.8333, 0.1667, 0.1896], ["Ga", 0.0, 0.5, 0.2337], ["Ga", 0.1667, 0.8333, 0.2337], ["Ga", 0.0, 0.0, 0.2337], ["Ga", 0.1667, 0.3333, 0.2337], ["Ga", 0.3333, 0.6667, 0.2337], ["Ga", 0.3333, 0.1667, 0.2337], ["Ga", 0.5, 0.5, 0.2337], ["Ga", 0.6667, 0.8333, 0.2337], ["Ga", 0.5, 0.0, 0.2337], ["Ga", 0.6667, 0.3333, 0.2337], ["Ga", 0.8333, 0.6667, 0.2337], ["Ga", 0.8333, 0.1667, 0.2337], ["N", 0.1667, 0.6667, 0.2481], ["N", 0.3333, 1.0, 0.2481], ["N", 0.1667, 0.1667, 0.2481], ["N", 0.3333, 0.5, 0.2481], ["N", 0.5, 0.8333, 0.2481], ["N", 0.5, 0.3333, 0.2481], ["N", 0.6667, 0.6667, 0.2481], ["N", 0.8333, 1.0, 0.2481], ["N", 0.6667, 0.1667, 0.2481], ["N", 0.8333, 0.5, 0.2481], ["N", 0.0, 0.8333, 0.2481], ["N", 1.0, 0.3333, 0.2481], ["H", 0.3333, 1.0, 0.271], ["H", 0.1667, 0.1667, 0.271], ["H", 0.3333, 0.5, 0.271], ["H", 0.5, 0.8333, 0.271], ["H", 0.6667, 0.6667, 0.271], ["H", 0.6667, 0.1667, 0.271], ["H", 0.8333, 0.5, 0.271], ["H", 0.0, 0.8333, 0.271], ["H", 1.0, 0.3333, 0.271], ["Hf", 0.057, 0.2308, 0.8311], ["O", 0.1587, 0.8277, 0.6721], ["O", 0.2776, 0.3075, 0.8235], ["O", 0.209, 0.3597, 0.6718], ["O", 0.4895, 0.4143, 0.7827], ["Hf", 0.4262, 0.2384, 0.7569], ["Nb", 0.6383, 0.4712, 0.887], ["O", 0.1296, 0.2897, 0.9613], ["O", 0.2863, 0.4966, 0.9151], ["O", 0.8015, 0.4274, 0.8423], ["N", 0.4917, 0.0624, 0.8411], ["O", 0.975, 0.5288, 0.7768], ["Nb", 0.2799, 0.7871, 0.9298], ["O", 0.8762, 0.9725, 0.7327], ["O", 0.9519, 0.1289, 0.7907], ["O", 0.5824, 0.8781, 0.8395], ["Nb", 0.6063, 0.4481, 0.7043], ["N", 0.2777, 0.7646, 0.7834], ["O", 0.8288, 0.1672, 0.836], ["O", 0.0063, 0.5072, 0.6722], ["O", 0.4234, 0.5645, 0.861], ["O", 0.8482, 0.2887, 0.7542], ["O", 0.5438, 0.4985, 0.6703], ["O", 0.3254, 0.126, 0.9603], ["N", 0.2819, 0.0282, 0.8821], ["Hf", 0.2206, 0.2115, 0.6972], ["O", 0.8658, 0.6658, 0.6718], ["O", 0.1155, 0.6436, 0.9044], ["O", 0.5015, 0.3248, 0.9136], ["N", 0.7477, 0.6128, 0.8537], ["O", 0.6608, 0.3158, 0.7962], ["Hf", 0.1264, 0.2941, 0.9182], ["Nb", 0.3106, 0.693, 0.7483], ["Nb", 0.7861, 0.4181, 0.7646], ["O", 0.2903, 0.6208, 0.8291], ["Hf", 0.6328, 0.7372, 0.8591], ["O", 0.4047, 0.6019, 0.7764], ["Nb", 0.8142, 0.3318, 0.9319], ["N", 0.6734, 0.1849, 0.8878], ["N", 0.5729, 0.6103, 0.8171], ["Hf", 0.75, 0.9893, 0.8058], ["N", 0.6119, 0.2927, 0.735], ["Hf", 0.0455, 0.9854, 0.7474], ["N", 0.3532, 0.0999, 0.7936], ["N", 0.1008, 0.0724, 0.849], ["Hf", 0.4321, 0.9691, 0.7997], ["N", 0.1515, 0.8112, 0.9547], ["O", 0.2159, 0.1729, 0.9118], ["Hf", 0.237, 0.56, 0.875], ["Hf", 0.3325, 0.1518, 0.8381], ["Hf", 0.7744, 0.2705, 0.7059], ["N", 0.8066, 0.4877, 0.9055], ["Hf", 0.9587, 0.6635, 0.9347], ["O", 0.0143, 0.9084, 0.7875], ["Nb", 0.093, 0.9948, 0.8863], ["O", 0.6106, 0.6199, 0.9014], ["O", 0.0596, 0.5239, 0.8521], ["N", 0.4647, 0.9797, 0.6725], ["O", 0.3302, 0.1382, 0.6719], ["N", 0.0281, 0.7265, 0.8286], ["Hf", 0.1118, 0.6037, 0.8091], ["O", 0.6557, 0.2853, 0.958], ["Nb", 0.5463, 0.8891, 0.6998], ["Nb", 0.7757, 0.9836, 0.9294], ["Nb", 0.0516, 0.3033, 0.7566], ["O", 0.4981, 0.7512, 0.7319], ["Nb", 0.3757, 0.1401, 0.9204], ["O", 0.7173, 0.8238, 0.7786], ["O", 0.3719, 0.8895, 0.7262], ["O", 0.8357, 0.6845, 0.9612], ["O", 0.9771, 0.2781, 0.7112], ["N", 0.6734, 0.8306, 0.9558], ["Nb", 0.9877, 0.6662, 0.701], ["O", 0.0197, 0.8116, 0.7253], ["N", 0.3572, 0.7144, 0.9566], ["O", 0.8145, 0.8704, 0.8346], ["O", 0.6812, 0.0586, 0.7169], ["O", 0.6133, 0.0212, 0.7837], ["N", 0.9463, 0.4788, 0.9561], ["O", 0.1159, 0.3954, 0.7999], ["O", 0.15, 0.6587, 0.7176], ["Nb", 0.6406, 0.4658, 0.8193], ["N", 0.0372, 0.0579, 0.6758], ["Nb", 0.6909, 0.2274, 0.8476], ["O", 0.3275, 0.6545, 0.6746], ["Hf", 0.5226, 0.9613, 0.8792], ["O", 0.6795, 0.3397, 0.6749], ["N", 0.1432, 0.206, 0.7421], ["Nb", 0.3112, 0.9646, 0.6949], ["O", 0.9579, 0.0232, 0.9162], ["O", 0.847, 0.4946, 0.7201], ["N", 0.6619, 0.5981, 0.7309], ["O", 0.2652, 0.0691, 0.7271], ["N", 0.6765, 0.8748, 0.6749], ["Hf", 0.1571, 0.4917, 0.6947], ["Hf", 0.4938, 0.6529, 0.9334], ["O", 0.9834, 0.7859, 0.8946], ["Nb", 0.6032, 0.6403, 0.7675], ["N", 0.529, 0.3331, 0.8519], ["Hf", 0.95, 0.6085, 0.8676], ["O", 0.9362, 0.2753, 0.914], ["O", 0.7823, 0.1323, 0.9571], ["N", 0.7787, 0.6003, 0.7865], ["O", 0.4312, 0.9863, 0.9228], ["N", 0.1905, 0.484, 0.7413], ["N", 0.6578, 0.895, 0.8966], ["O", 0.3708, 0.7639, 0.8902], ["Hf", 0.8651, 0.0479, 0.694], ["O", 0.1278, 0.3417, 0.87], ["Nb", 0.3731, 0.5104, 0.8163], ["Nb", 0.8922, 0.7647, 0.8125], ["O", 0.8155, 0.1826, 0.669], ["O", 0.4133, 0.3462, 0.7186], ["O", 0.4883, 0.5213, 0.9608]]}, "definitions": "The barrier for holes is the channel's valence edge less the insulator's, and that for electrons is the insulator's conduction edge less the channel's. By our own rule, the glass's valence edge passes over one filled level for every 20 anions, which in oxides usually puts it 0.2 to 0.7 eV under the highest, and with nitrogen can put it further. Its conduction edge passes over up to as many empty levels that are spread over fewer than ten atoms.", "run_times": ["r²SCAN and HSE06 on the channel's crystal (4 atoms): 11 s on 16 vCPUs (Intel Xeon).", "melt, quench and vibrations of the glass with PET-MAD, 6 runs (101 atoms): 1,695 to 5,231 s each on 4 vCPUs (AMD EPYC).", "r²SCAN relaxation of the glass in the DFT code, 6 runs (101 atoms): 303 to 1,516 s each on 16 vCPUs (Intel Xeon).", "levels of the glass in the DFT code, once with HSE06 and twice with dielectric-dependent PBE0, 6 runs (101 atoms): 376 to 918 s each on 16 vCPUs (Intel Xeon).", "melt and quench of the insulator on the channel with PET-MAD, 10 runs (282 atoms): 659 to 2,137 s each on 16 vCPUs (AMD EPYC, Intel Xeon).", "r²SCAN relaxation of the stack in the DFT code, 10 runs (372 atoms): 440 to 1,296 s each on 16 vCPUs (Intel Xeon)."]}